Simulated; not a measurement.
{"formula": "V2O3F", "space_group": "C2", "property": "Bader charges", "method": {"name": "r²SCAN+U (U = 1 eV on V), with Bader's analysis of the density", "program": "our DFT code", "known_error": "In our tests on over 100 crystals, our DFT code's and VASP's mean charges of an element differed by 0.01 e in the median, and by about 0.3 e at most, in perchlorates, where our DFT code's match a calculation with all the electrons."}, "notes": ["Sites are numbered by element in the order of the structure's list, and are given only where an element's atoms differ by 0.05 e or more.", "A Bader charge is not an oxidation state: in a salt it's usually smaller, and in an alloy it also counts how the atoms share the space.", "Our own script averages the atoms' charges, and gives any maximum of the density on a bond between two like atoms of a non-metal or metalloid to those atoms.", "The remaining notes are on the crystal's structure and ground state.", "In our tests on oxides, the gap in r²SCAN with a U missed measured ones by 0.5 eV on average, and was about as often too wide as too narrow.", "r²SCAN+U can choose the wrong magnetic order, or give one to a crystal that really has none."], "structure": {"cell": {"a": 8.655, "b": 6.742, "c": 6.953, "beta": 111.36}, "sites": [["V", "2a", 0, 0, 0], ["V", "2b", 0, 0.9524, 0.5], ["V", "4c", 0.1664, 0.4084, 0.6672], ["V", "4c", 0.1668, 0.4555, 0.1667], ["O", "2a", 0, 0.2595, 0], ["O", "4c", 0.0648, 0.4544, 0.371], ["O", "4c", 0.1017, 0.949, 0.295], ["O", "4c", 0.1642, 0.1484, 0.6661], ["O", "4c", 0.2309, 0.9543, 0.0376], ["F", "2a", 0, 0.6561, 0], ["F", "4c", 0.1685, 0.7511, 0.6662]], "relaxed_in": "r²SCAN+U (U = 1 eV on V)", "starting_structure": "a calculated one from the Materials Project"}, "values": {"mean_charges_e": {"V": 2.12, "O": -1.16, "F": -0.77}, "charges_of_unlike_sites_e": {"V1": 2.19, "V2": 2.05, "V3": 2.19, "V4": 2.05}, "mean_basin_volumes_Å3": {"V": 7.5, "O": 12.1, "F": 11.6}}, "ground_state": {"method": "r²SCAN+U", "program": "our DFT code", "energy_above_hull_meV_per_atom": 2, "magnetic_order": "ferromagnetic"}, "run_times": {"this_property": ["Our DFT code, r²SCAN+U single point with Bader charges (18 atoms, 243 k-points, spin-polarised): 1.9 min on 16 vCPUs (Intel Xeon)."]}}